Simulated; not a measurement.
{"formula": "Tl4ZrS4", "space_group": "P-1", "property": "band gap", "method": {"name": "HSE06, without phonons or spin–orbit coupling, but for the values that name the coupling", "program": "dft", "known_error": "In our tests on 150 semiconductors to which it gave 1 to 4 eV, HSE06 missed the measured gap by 0.3 eV on average, and was up to about 1 eV too narrow in ionic ones."}, "notes": ["The change that spin–orbit coupling makes to the gap is from HSE06 made self-consistent with it.", "HSE06's band edges weren't searched for again with the coupling, so its gap with that may really be narrower.", "In our tests on 16 gaps under 4 eV, HSE06 with the coupling was 0.2 eV narrower than measured on average, and it can be 1 eV narrower in an ionic crystal.", "Coordinates of k are in the reciprocal axes of the conventional cell."], "caution": "The crystal's structure or ground state is in some doubt; see the notes after the results.", "values": {"band_gap_eV": 2.08, "gap_type": "indirect", "valence_top_at": "zone-boundary point k = (0.5, −0.5, 0)", "conduction_bottom_at": "zone-boundary point k = (0.5, 0, 0)", "least_direct_gap_eV": 2.13, "least_direct_gap_at": "zone-boundary point k = (0.5, 0, 0)", "band_gap_with_spin_orbit_eV": 1.97, "least_direct_gap_with_spin_orbit_eV": 2.01}, "structure": {"cell": {"a": 9.045, "b": 9.04, "c": 15.507, "alpha": 103.93, "beta": 105.12, "gamma": 90.19}, "sites": [["Tl", "2i", 0.051, 0.584, 0.801], ["Tl", "2i", 0.2209, 0.2236, 0.4005], ["Tl", "2i", 0.2238, 0.5882, 0.5978], ["Tl", "2i", 0.2274, 0.9497, 0.7962], ["Tl", "2i", 0.2288, 0.4006, 0.9935], ["Tl", "2i", 0.3808, 0.5945, 0.3926], ["Tl", "2i", 0.3924, 0.2048, 0.1941], ["Tl", "2i", 0.3946, 0.7798, 0.999], ["Tl", "2i", 0.4149, 0.9616, 0.5998], ["Tl", "2i", 0.4194, 0.4028, 0.8], ["Zr", "1a", 0, 0, 0], ["Zr", "2i", 0.0172, 0.1829, 0.5996], ["Zr", "2i", 0.1745, 0.8072, 0.1994], ["S", "2i", 0.0605, 0.5485, 0.4031], ["S", "2i", 0.0672, 0.8934, 0.5791], ["S", "2i", 0.071, 0.7304, 0.0201], ["S", "2i", 0.0891, 0.0821, 0.1792], ["S", "2i", 0.0979, 0.2375, 0.7778], ["S", "2i", 0.2386, 0.5347, 0.1958], ["S", "2i", 0.2538, 0.886, 0.3787], ["S", "2i", 0.275, 0.0718, 0.9977], ["S", "2i", 0.2903, 0.2522, 0.6041], ["S", "2i", 0.4438, 0.8788, 0.1962]], "relaxed_in": "r²SCAN+rVV10", "starting_structure": "a measured one from the Crystallography Open Database"}, "ground_state": {"method": "r²SCAN+rVV10", "program": "dft", "energy_above_hull_meV_per_atom": 0, "band_gap_eV": 1.77, "band_gap_with_spin_orbit_eV": 1.66, "magnetic_order": "none"}, "notes_on_the_results": {"notes": ["The remaining notes are on the crystal's structure and ground state.", "The ground state's band edges weren't searched for again with spin–orbit coupling, so its gap with that may be too wide."]}, "run_times": {"this_property": ["HSE06 single point with band energies, 2 runs (45 atoms, 4 k-points): 73 s (bands at 3 k-points) and 2.0 min (bands at 8 k-points) on 32 vCPUs (AMD EPYC).", "HSE06+SOC single point with band energies (45 atoms, 4 k-points, bands at 3 k-points): 13 min on 32 vCPUs (AMD EPYC).", "Together these used 8.9 vCPU-hours."]}}